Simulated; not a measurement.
{"formula": "Sr2TaN3", "space_group": "C2/c", "property": "point defect", "of": {"defect": "interstitial N"}, "method": {"name": "HSE06 supercell at one k-point, with the atoms held where r²SCAN left them after a search in PBEsol, and corrected for its size", "program": "VASP 6.6.1, with our DFT code for the band gap and the permittivities, and pydefect 0.10.1 for the correction", "known_error": "This sort of defect wasn't checked systematically, but donors' levels deeper than 0.1 eV were 0.3 eV from measured ones on average, and anion vacancies' 0.5 eV."}, "notes": ["Charges from +3 to −3 were calculated, in a supercell of 72 atoms whose images lie 10.6 Å apart. There, at one mean-value k-point, away from Γ, VASP relaxed 23 defect structures with PBEsol, and then, with r²SCAN, the best at each charge that the defect held. A relaxation stops, often at its first step in the second functional, once it is predicted to gain under 4 meV more in the first or 8 meV in the second, and that gain is counted. One that runs out of steps may have up to 50 meV left. The size correction (after Kumagai and Oba) uses a static permittivity of 12.4 to 15.8 by axis.", "The search stops at a charge of +3, though the defect has more electrons to lose. So a level may be missing where the Fermi level is low.", "Each charge's spin was chosen at a k-point that splits degenerate levels, and in PBEsol unless another came close there, so a higher one may be the true one. Only its likeliest places were calculated, so a lower one may have been missed. Only the nearest neighbours are listed, so longer bonds may be left out.", "The remaining notes are on the crystal's structure and ground state.", "The gap in r²SCAN is typically 20 to 30% too narrow, by our tests."], "caution": "Some of these results are doubtful; see the notes after them.", "structure": {"cell": {"a": 6.014, "b": 11.276, "c": 12.593, "beta": 92.23}, "sites": [["Sr", "8f", 0.2309, 0.116, 0.4234], ["Sr", "8f", 0.2445, 0.2013, 0.8594], ["Ta", "8f", 0.2347, 0.4982, 0.3364], ["N", "4e", 0, 0.5822, 0.25], ["N", "4e", 0, 0.9999, 0.25], ["N", "8f", 0.1714, 0.3373, 0.3745], ["N", "8f", 0.2117, 0.0934, 0.0411]], "relaxed_in": "r²SCAN", "starting_structure": "a measured one from the Crystallography Open Database"}, "values": {"host_band_gap_eV": 3.51, "stable_charges": [3, 1, 0, -1, -3], "further_charges_may_be_stable": true, "transition_levels": [{"charges": "+3/+1", "above_valence_band_eV": 0.31, "below_conduction_band_eV": 3.2}, {"charges": "+1/0", "above_valence_band_eV": 0.98, "below_conduction_band_eV": 2.53}, {"charges": "0/-1", "above_valence_band_eV": 2.25, "below_conduction_band_eV": 1.27}, {"charges": "-1/-3", "above_valence_band_eV": 3.2, "below_conduction_band_eV": 0.31}]}, "ground_state": {"method": "r²SCAN", "program": "our DFT code", "energy_above_hull_meV_per_atom": 0, "magnetic_order": "none"}, "notes_on_the_results": {"notes": ["VASP then ran HSE06 on eight of the defect's structures and on the perfect cell, with the atoms held. Those are the states that were stable in r²SCAN or might become so, and the hybrid hasn't tested any other charge. The valence-band top is the perfect cell's highest level, moved by r²SCAN's step from its k-point to the true top, and the gap of 3.5 eV is HSE06's by our DFT code. These values leave out spin–orbit coupling, which hardly changes the ground state's gap.", "As the Fermi level rises through the gap, the defect's charge goes from +3 to +1, then 0, then −1, then −3. (+3/+1) lies 0.31 eV above the valence-band top and 3.20 eV below the conduction-band bottom. It takes more than one electron at once (negative U), and there the charge +2 lies 0.30 eV higher. (+1/0) lies 0.98 eV above the valence-band top and 2.53 eV below the conduction-band bottom. (0/−1) lies 2.25 eV above the valence-band top and 1.27 eV below the conduction-band bottom. (−1/−3) lies 3.20 eV above the valence-band top and 0.31 eV below the conduction-band bottom. It takes more than one electron at once (negative U), and there the charge −2 lies 0.49 eV higher.", "Counting from the valence-band top, the study from r²SCAN's energies, in the same gap, has (+3/+1) at 0.24 eV; (+1/0) at 1.01 eV; (0/−1) at 2.20 eV; (−1/−3) at 3.13 eV.", "At a charge of −3, it has 2 Ta at 1.95 to 2.09 Å and 2 Sr at 2.30 to 2.44 Å, and one N atom has moved 0.9 Å away from it. At a charge of −1, it has 1 N at 1.47 Å. At a charge of 0, with one unpaired electron and 84% of the atoms' spin on two N, it has 1 N at 1.37 Å. At a charge of +1, it has 1 N at 1.29 Å. At a charge of +3, it has 2 N at 1.35 Å, and 2 N atoms have moved 0.6 to 0.8 Å towards it.", "At a charge of +2, HSE06 leaves a force of 3.3 eV/Å, net of any in the perfect cell, on an atom of a localised state that misses being stable by 0.30 eV, so that state might gain up to some tenths of an eV by relaxing.", "HSE06 often makes so wide a gap too narrow, by a few tenths of an eV or, in the widest, by over 2 eV, so levels may lie further from one edge or both than is given, and one just inside the true gap may be missed.", "The remaining notes are on the crystal's structure and ground state.", "An estimate puts this formula's other structure higher. It rests on a stored DFT result in our DFT code's r²SCAN+rVV10, shifted by a fit to the scale of our DFT code's r²SCAN. Only the shift depends on a structure that a learned potential relaxed."]}, "run_times": {"this_property": ["Our DFT code, r²SCAN single point (24 atoms, 24 k-points): 18 s on 4 vCPUs (AMD EPYC).", "Our DFT code, HSE06 single point with band energies (24 atoms, 24 k-points, bands at 6 k-points): 3.8 min on 16 vCPUs (AMD EPYC).", "Our DFT code, r²SCAN single point with band energies (24 atoms, 50 k-points, bands at 4 k-points): 10 s on 16 vCPUs (AMD EPYC).", "Our DFT code, r²SCAN DFPT Γ-point phonons, permittivity and Born charges with their ground state (24 atoms, 40 k-points, further k-points of its own for the field's response): 67 s on 16 vCPUs (AMD EPYC).", "pydefect, finite-size charge corrections, 40 runs: 2 to 4 s each on 4 vCPUs, summing to 99 s.", "Its runs, timed or not, include those on the perfect crystal, and the semilocal search for the defect's structures."]}}